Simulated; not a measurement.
{"formula": "TiTa4S10", "space_group": "R3m", "property": "orbital make-up of the electronic states", "method": {"name": "r²SCAN+rVV10, with Löwdin's projections of the states", "program": "our DFT code", "known_error": "In our tests on 61 crystals, our DFT code and VASP agreed within 0.05 eV on a centre and 1 point on a share nine times in ten, but another choice of orbitals often changes a share by 10 to 60% of itself, and typically moves a centre by 0.1 eV, or by 0.3 for an early metal's d and 0.7 for a metal's p."}, "notes": ["Our DFT code projects the states on free atoms' orbitals, made orthogonal by Löwdin's method, and our own script averages over energy, so counts and shares are approximate.", "A shell's centre is the mean energy of the middle 80% of its filled states, over all its element's atoms, and its marks are the means around their 10% and 90% points. Its count includes its share of the bonds, so a formally empty shell has one too.", "Energies are from the Fermi level, and states are counted down to −17 eV. A shell may have gaps between its marks, so its centre is a mean and needn't be a level. Weight in a distant band can pull a mark far out, and the centre too.", "Densities of states are of both spins, and are converged to about 5%, except beside narrow peaks and in dips. Those at the Fermi level are averaged over about 0.1 eV, so beside a steep edge they take in its tail.", "The rest of the states lies in shells that aren't named, such as most elements' outer s, or in no orbital, as between the atoms. Most metals' empty p shells aren't projected on, so their neighbours' counts and shares take in part of that weight.", "These states are calculated without spin–orbit coupling, which would split Ta 5d.", "The remaining notes are on the crystal's structure and ground state.", "The magnetic orders were compared without spin–orbit coupling, which is strong on Ta, and can change which is lowest."], "caution": "The crystal's structure or ground state is in some doubt; see the notes after the results.", "structure": {"cell": {"a": 3.328, "c": 91.934}, "sites": [["Ti", "3a", 0, 0, 0], ["Ta", "3a", 0, 0, 0.2001], ["Ta", "3a", 0, 0, 0.3997], ["Ta", "3a", 0, 0, 0.6004], ["Ta", "3a", 0, 0, 0.7999], ["S", "3a", 0, 0, 0.0495], ["S", "3a", 0, 0, 0.0833], ["S", "3a", 0, 0, 0.2501], ["S", "3a", 0, 0, 0.284], ["S", "3a", 0, 0, 0.4497], ["S", "3a", 0, 0, 0.4835], ["S", "3a", 0, 0, 0.6504], ["S", "3a", 0, 0, 0.683], ["S", "3a", 0, 0, 0.8499], ["S", "3a", 0, 0, 0.8838]], "relaxed_in": "r²SCAN+rVV10", "starting_structure": "a calculated one, made by putting other elements into a structure from the Materials Project or the Crystallography Open Database and relaxing it with the learned potential PET-OMat"}, "values": {"filled_shells": {"Ti 3d": {"electrons_per_atom": 2.6, "centre_eV": -3.13, "lower_mark_eV": null, "upper_mark_eV": -1.5}, "Ta 5d": {"electrons_per_atom": 3.8, "centre_eV": null, "lower_mark_eV": null, "upper_mark_eV": -0.5}, "S 3p": {"electrons_per_atom": 4.4, "centre_eV": -3.3, "lower_mark_eV": -5.5, "upper_mark_eV": -1.4}}, "states_at_the_fermi_level_per_eV_per_atom": 0.55, "mean_states_per_eV_per_atom_in_ranges_from_the_fermi_level": {"−1.5 to 0 eV": 0.36, "−0.3 to 0 eV": 0.26, "0 to 0.3 eV": 0.7, "0 to 1.5 eV": 0.26}, "shares_at_the_fermi_level_percent": {"Ta 5d": 60, "S 3p": 19, "Ti 3d": 14, "the rest": 7}, "states_at_the_fermi_level_per_eV_per_atom_of_its_element": {"Ti 3d": 1.17, "Ta 5d": 1.24, "S 3p": 0.16}}, "ground_state": {"method": "r²SCAN+rVV10", "program": "our DFT code", "energy_above_hull_meV_per_atom": 36, "magnetic_order": "ferromagnetic", "kind_of_order_is_decided_in_this_method": false}, "notes_on_the_results": {"notes": ["Part of Ta 5d lies far down, among the s bands, which pull its lower mark down to −10.0 eV, and can pull its centre too, which comes out at −3.59 eV, so neither is given as a value.", "Part of Ti 3d lies far down, among the s bands, which pull its lower mark down to −8.2 eV, so that isn't given as a value.", "Within 1.5 eV of the Fermi level the density of states, per eV and atom and averaged over about 0.1 eV, is highest (0.74) at +0.10 eV. It stays above half of that from −0.08 to +0.42 eV. Within 1.5 eV of the Fermi level it is lowest (0.020) at the upper end of that range.", "The remaining notes are on the crystal's structure and ground state.", "The crystal's relaxation moved far from the starting structure.", "The magnetic order is undecided, since the lowest states are too close to rank with confidence. DFT often gives a metal weak moments that the real one lacks, so this one's may not be real."]}, "run_times": {"this_property": ["Our DFT code, r²SCAN+rVV10 single point with density of states (15 atoms, 12×12×12 k-mesh, 23×23×23 k-mesh for the density of states, spin-polarised): 11 min on 16 vCPUs (AMD EPYC)."]}}